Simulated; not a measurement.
{"formula": "HgGa4As4Se", "space_group": "R3m", "property": "lattice thermal conductivity", "of": {"temperature_K": 300}, "method": {"name": "the phonons' Boltzmann equation with three-phonon, four-phonon and isotope scattering, and wave-like tunnelling between branches, on forces from r²SCAN+rVV10", "program": "The DFT code, phono3py 4.13 and FourPhonon 1.3, with our own scripts for the force constants", "known_error": "In our test of r²SCAN near 300 K on 44 crystals that are bonded in three dimensions, it lay typically 13% above single crystals' measured values and 50% above polycrystals', and one in ten was off by a factor of 2."}, "notes": ["The crystal is taken as perfectly ordered, and any mixing of its elements on one kind of site, as in a solid solution, would usually lower the conductivity, and greatly if their masses differ widely.", "The conductivity is a mean over directions, for the perfect lattice as it is at 0 K, whether or not that survives to this temperature.", "The force constants were fitted to the forces in 142 randomly displaced supercells, with Born charges found by perturbation theory with r²SCAN.", "The strongest bonds set the cubic forces' share, which says little of a loosely held atom.", "The carriers' medians are weighted by the heat that each mode carries, and that of the free path needn't be the product of the other two. These medians follow whichever modes still carry the heat, so more scattering can raise them.", "The carriers' speed along a direction is only its part that way, and the figures that name no direction are of the mean.", "Branches are counted from the lowest at each wavevector.", "The phonons' mesh has 867 wavevectors, and a listed mode's share of the heat is that of all its equivalent wavevectors together. The modes nearest Γ also stand for the longer waves that the mesh misses, so their shares, and those of the lowest frequencies, depend on the mesh. The four-phonon rates are sampled at random, so the lifetime and share of a mode that is scattered mostly that way can be far off.", "Tunnelling between branches is in the conductivity, and is left out of the shares of the heat and of the medians.", "The grains' walls are taken to scatter every phonon. The values by axis within one grain have the bulk crystal's tunnelling.", "Wavevectors q are in the reciprocal axes of the conventional cell.", "The values leave out spin–orbit coupling.", "The remaining notes are on the crystal's structure and ground state.", "Without spin–orbit coupling, a narrow gap in r²SCAN+rVV10 of a compound of Sb, Te, Hg or Tl can be too wide as well as too narrow.", "With spin–orbit coupling a gap in r²SCAN+rVV10 is usually too narrow, so it needn't be nearer the real one than the gap without."], "caution": "Some of these results are doubtful; see the notes after them.", "structure": {"cell": {"a": 4.026, "c": 50.365}, "sites": [["Hg", "3a", 0, 0, 0], ["Ga", "3a", 0, 0, 0.1949], ["Ga", "3a", 0, 0, 0.3992], ["Ga", "3a", 0, 0, 0.5925], ["Ga", "3a", 0, 0, 0.7971], ["As", "3a", 0, 0, 0.0503], ["As", "3a", 0, 0, 0.2436], ["As", "3a", 0, 0, 0.4479], ["As", "3a", 0, 0, 0.8457], ["Se", "3a", 0, 0, 0.6402]], "relaxed_in": "r²SCAN+rVV10", "starting_structure": "a calculated one, made by putting other elements into a structure from the Materials Project or the Crystallography Open Database and relaxing it with the learned potential PET-OMat"}, "values": {"conductivity_W_per_m_K": 3.6, "conductivity_by_axis_W_per_m_K": {"a": 5.0, "b": 5.0, "c": 0.87}, "isotopically_pure_conductivity_W_per_m_K": 3.7, "conductivity_in_100_nm_grains_W_per_m_K": 3.1, "conductivity_by_axis_within_one_100_nm_grain_W_per_m_K": {"a": 4.3, "b": 4.3, "c": 0.75}, "frequency_below_which_heat_is_carried_in_100_nm_grains_cm-1": {"50%": 80, "90%": 159}, "percent_of_heat_by_the_lowest_three_branches_in_100_nm_grains": 6, "lattice_thermal_diffusivity_mm2_per_s": 2.2, "isochoric_heat_capacity_MJ_per_m3_K": 1.65, "heat_carriers": {"median_free_path_nm": 18, "median_speed_km_per_s": 1.8, "median_lifetime_ps": 9.6, "percent_of_heat_capacity_that_carries_half_the_heat": 5.4}, "heat_carriers_along_the_best_direction": {"median_speed_km_per_s": 1.5, "median_lifetime_ps": 9.8, "percent_of_heat_capacity_that_carries_half_the_heat": 3.4}, "heat_carriers_along_the_worst_direction": {"median_speed_km_per_s": 1.2, "median_lifetime_ps": 7.7, "percent_of_heat_capacity_that_carries_half_the_heat": 0.68}, "frequency_below_which_heat_is_carried_cm-1": {"50%": 79, "90%": 141}, "percent_of_heat_by_frequency_cm-1": {"0 to 50": 12, "50 to 75": 29, "75 to 100": 39, "100 to 125": 9, "125 to 150": 2, "150 to 175": 2, "175 to 200": 2, "200 to 225": 1, "over 225": 4}, "percent_of_heat_by_branch": {"1": 1, "2": 1, "3": 3, "4": 10, "5": 12, "6": 9, "7 to 30": 63}, "modes_that_carry_the_most_heat": [{"branch": 7, "at": "q = (1/17, 1/17, 1)", "equivalent_wavevectors": 12, "frequency_cm-1": 56, "speed_km_per_s": 4.0, "lifetime_ps": 8.8, "percent_of_heat": 1.3}, {"branch": 8, "at": "q = (0, 2/17, 1)", "equivalent_wavevectors": 6, "frequency_cm-1": 65, "speed_km_per_s": 4.5, "lifetime_ps": 11, "percent_of_heat": 0.9}, {"branch": 10, "at": "q = (3/17, 1/17, 1)", "equivalent_wavevectors": 12, "frequency_cm-1": 95, "speed_km_per_s": 3.2, "lifetime_ps": 11, "percent_of_heat": 0.9}, {"branch": 10, "at": "q = (3/17, 1/17, 0)", "equivalent_wavevectors": 12, "frequency_cm-1": 95, "speed_km_per_s": 3.5, "lifetime_ps": 9.4, "percent_of_heat": 0.9}, {"branch": 11, "at": "q = (1/17, 1/17, 1)", "equivalent_wavevectors": 12, "frequency_cm-1": 73, "speed_km_per_s": 3.4, "lifetime_ps": 9.3, "percent_of_heat": 0.8}, {"branch": 6, "at": "q = (2/17, 0, 0)", "equivalent_wavevectors": 6, "frequency_cm-1": 57, "speed_km_per_s": 4.3, "lifetime_ps": 10, "percent_of_heat": 0.8}, {"branch": 9, "at": "q = (2/17, 1/17, 1)", "equivalent_wavevectors": 12, "frequency_cm-1": 74, "speed_km_per_s": 3.5, "lifetime_ps": 8.4, "percent_of_heat": 0.8}, {"branch": 6, "at": "q = (1/17, 0, 1)", "equivalent_wavevectors": 6, "frequency_cm-1": 38, "speed_km_per_s": 4.0, "lifetime_ps": 7.7, "percent_of_heat": 0.7}], "heat_capacity_weighted_anharmonic_linewidth_percent_of_frequency": 3.3, "cubic_forces_at_classical_thermal_displacements_percent_of_harmonic": 17, "four_phonon_percent_of_heat_carrying_phonons_scattering": 20, "tunnelling_percent_of_conductivity": 4}, "ground_state": {"method": "r²SCAN+rVV10", "program": "dft", "energy_above_hull_meV_per_atom": 17, "magnetic_order": "none"}, "notes_on_the_results": {"notes": ["The conductivity would be 35% higher without four-phonon scattering, and 3% lower in the relaxation-time approximation.", "Tunnelling isn't calculated again for the mean values without four-phonon scattering, with one isotope of each element and in grains, but is held at 0.15 W/(m K).", "By the fitted force constants, the lowest optical mode at Γ is 21 cm⁻¹, moving the atoms mostly perpendicular to c, with 59% of its kinetic energy on Hg, 16% on As and 16% on Ga; and the lowest mode of the waves that double the cell, at q = (1/2, 0, 1/2), is 6 cm⁻¹, moving the atoms mostly perpendicular to c, with 85% of its kinetic energy on Hg and 14% on Se. Under 40 cm⁻¹ the fit can be off by tens of cm⁻¹, and can hide a weak instability.", "In its harmonic spectrum, by frozen waves, a mode at Γ or on the zone's boundary is too soft, beside the calculation's noise, to be sure of its frequency or that it's real."]}, "run_times": {"this_property": ["Drawing of randomly displaced supercells: 1 s on 4 vCPUs (Intel Xeon).", "r²SCAN+rVV10 single point, 124 runs: from 10 s (50 atoms, 4 k-points) to 52 s (50 atoms, 24 k-points) on 16 vCPUs (AMD EPYC), summing to 32 min.", "r²SCAN+rVV10 single point, 22 runs: from 26 s (30 atoms, 8 k-points) to 36 s (40 atoms, 4 k-points) on 4 vCPUs (AMD EPYC), summing to 11 min.", "r²SCAN DFPT permittivity and Born charges with their ground state (10 atoms, 196 k-points, further k-points of its own for the field's response): 2.5 min on 16 vCPUs (AMD EPYC).", "phono3py and FourPhonon, phonon Boltzmann transport with three-phonon scattering and randomly sampled four-phonon processes, after a fit of force constants to given forces (10 atoms, 867 three-phonon q-points): 3.4 min on 16 vCPUs (Intel Xeon).", "Together these used 11 vCPU-hours."]}}